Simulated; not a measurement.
{"series": "elimination from an adsorbed fragment, as the face changes (reaction: CH₃* + H* → CH₂* + H₂(g); crystal: 4H-SiC; cover of the other sites: H)", "what_changes": "the face", "about": "These values are gathered from the members' own records, and the series may have further members that aren't given here. A pair of members is compared in the methods that have both. The methods disagree on it if two put it in opposite orders, each by more than any stated margin, and it's otherwise too close to tell if one is within that margin. Signs are counted likewise. A percentage is null where the mean size is within the margin. Agreement between methods doesn't show that they're right.", "quantities": [{"quantity": "the barrier from the lowest earlier minimum on the surface to the saddle, in eV", "methods_and_checks": [{"for": ["(000-1), at two neighbouring top atoms (C–CH₃ and C–H)", "(11-20), at two bonded surface atoms (Si–CH₃ and C–H)"], "about": "Plane-wave PAW DFT on slabs in VASP 6.6.1, with no zero-point terms. A learned potential proposed the structures, r²SCAN+rVV10 converged them, and any other method is a single point on those. This sort of step hasn't been checked against measurements. Where 17 of our saddles' energies from the gas were set against experiments, mostly for small molecules on silicon and metals, r²SCAN+rVV10 was off by 0.38 eV on average (70% of their mean size), and too low in 16. On the same structures the error was 0.30 eV (55%) in rev-vdW-DF2, 0.28 eV (51%) in RPBE. These checks, and any counts of repeated searches, are from calculations in our DFT code, another code. On our DFT code's structures for 81 cases, VASP's barriers and energies differed from that code's by a mean 0.016 eV in r²SCAN+rVV10 (1.4% of their mean size), by 0.009 eV or less in HSE06-D3(BJ) and RPBE (under 1%), and by 0.031 eV in rev-vdW-DF2 (3%). In the 38 quickest of 64 cases that were repeated whole, r²SCAN+rVV10's values differed by a median 0.013 eV (1%). But three of those searches ended with another path or site, and had values up to fourfold, or 1.5 eV, apart. RPBE has no dispersion term, so can put a state that dispersion binds, as it does a large adsorbed molecule, far too high. The methods' agreement is therefore also counted without it."}, {"for": ["(0001), at two neighbouring top atoms (Si–CH₃ and Si–H)"], "about": "Plane-wave PAW DFT on slabs in VASP 6.6.1, with no zero-point terms. A learned potential proposed the structures, r²SCAN+rVV10 converged them, and any other method is a single point on those. This sort of step hasn't been checked against measurements. Where 17 of our saddles' energies from the gas were set against experiments, mostly for small molecules on silicon and metals, r²SCAN+rVV10 was off by 0.38 eV on average (70% of their mean size), and too low in 16. On the same structures the error was 0.30 eV (55%) in rev-vdW-DF2, 0.28 eV (51%) in RPBE. These checks, and any counts of repeated searches, are from calculations in our DFT code, another code. On our DFT code's structures for 81 cases, VASP's barriers and energies differed from that code's by a mean 0.016 eV in r²SCAN+rVV10 (1.4% of their mean size), by 0.009 eV or less in HSE06-D3(BJ) and RPBE (under 1%), and by 0.031 eV in rev-vdW-DF2 (3%). In the 38 quickest of 64 cases that were repeated whole, r²SCAN+rVV10's values differed by a median 0.013 eV (1%). But three of those searches ended with another path or site, and had values up to fourfold, or 1.5 eV, apart. RPBE has no dispersion term, so can put a state that dispersion binds, as it does a large adsorbed molecule, far too high. The methods' agreement is therefore also counted without it. A value “on a cluster” is a hybrid's on the slab, corrected to the named method on a cluster that is cut from it, and so isn't independent of that hybrid's."}], "members": [{"member": "(000-1), at two neighbouring top atoms (C–CH₃ and C–H)", "r²SCAN+rVV10": 4.05, "HSE06-D3(BJ)": 4.3, "rev-vdW-DF2": 3.98, "RPBE": 3.98}, {"member": "(0001), at two neighbouring top atoms (Si–CH₃ and Si–H)", "r²SCAN+rVV10": 3.83, "CCSD(T) on a cluster": 4.07, "HSE06-D3(BJ)": 3.87, "rev-vdW-DF2": 3.63, "RPBE": 3.65, "ωB97M-V on a cluster": 4.03}, {"member": "(11-20), at two bonded surface atoms (Si–CH₃ and C–H)", "note": "Its own record lists a doubt.", "r²SCAN+rVV10": 4.44, "HSE06-D3(BJ)": 4.67, "rev-vdW-DF2": 4.36, "RPBE": 4.4}], "agreement": {"margin": 0.03, "all methods but RPBE and CCSD(T) on a cluster and ωB97M-V on a cluster": {"on_each_member's_sign": {"agree": 3, "disagree": 0}, "on_each_pair's_order": {"agree": 3, "disagree": 0}}, "all methods": {"on_each_member's_sign": {"agree": 3, "disagree": 0}, "on_each_pair's_order": {"agree": 3, "disagree": 0}}, "HSE06-D3(BJ) against r²SCAN+rVV10": {"on_each_member's_sign": {"agree": 3, "disagree": 0}, "on_each_pair's_order": {"agree": 3, "disagree": 0}, "mean_difference": 0.173, "mean_absolute_difference_as_percent_of_the_mean_size": 4.2, "mean_absolute_difference_in_changes_between_members_as_percent_of_their_mean_size": 34.4}, "rev-vdW-DF2 against r²SCAN+rVV10": {"on_each_member's_sign": {"agree": 3, "disagree": 0}, "on_each_pair's_order": {"agree": 3, "disagree": 0}, "mean_difference": -0.117, "mean_absolute_difference_as_percent_of_the_mean_size": 2.8, "mean_absolute_difference_in_changes_between_members_as_percent_of_their_mean_size": 21.3}, "RPBE against r²SCAN+rVV10": {"on_each_member's_sign": {"agree": 3, "disagree": 0}, "on_each_pair's_order": {"agree": 3, "disagree": 0}, "mean_difference": -0.0967, "mean_absolute_difference_as_percent_of_the_mean_size": 2.4, "mean_absolute_difference_in_changes_between_members_as_percent_of_their_mean_size": 23.0}}}, {"quantity": "the largest rise on the whole way from the reactants to the products, any desorption included, in eV", "methods_and_checks": [{"for": ["(000-1), at two neighbouring top atoms (C–CH₃ and C–H)", "(11-20), at two bonded surface atoms (Si–CH₃ and C–H)"], "about": "Plane-wave PAW DFT on slabs in VASP 6.6.1, with no zero-point terms. A learned potential proposed the structures, r²SCAN+rVV10 converged them, and any other method is a single point on those. This sort of step hasn't been checked against measurements. Where 17 of our saddles' energies from the gas were set against experiments, mostly for small molecules on silicon and metals, r²SCAN+rVV10 was off by 0.38 eV on average (70% of their mean size), and too low in 16. On the same structures the error was 0.30 eV (55%) in rev-vdW-DF2, 0.28 eV (51%) in RPBE. These checks, and any counts of repeated searches, are from calculations in our DFT code, another code. On our DFT code's structures for 81 cases, VASP's barriers and energies differed from that code's by a mean 0.016 eV in r²SCAN+rVV10 (1.4% of their mean size), by 0.009 eV or less in HSE06-D3(BJ) and RPBE (under 1%), and by 0.031 eV in rev-vdW-DF2 (3%). In the 38 quickest of 64 cases that were repeated whole, r²SCAN+rVV10's values differed by a median 0.013 eV (1%). But three of those searches ended with another path or site, and had values up to fourfold, or 1.5 eV, apart. RPBE has no dispersion term, so can put a state that dispersion binds, as it does a large adsorbed molecule, far too high. The methods' agreement is therefore also counted without it."}, {"for": ["(0001), at two neighbouring top atoms (Si–CH₃ and Si–H)"], "about": "Plane-wave PAW DFT on slabs in VASP 6.6.1, with no zero-point terms. A learned potential proposed the structures, r²SCAN+rVV10 converged them, and any other method is a single point on those. This sort of step hasn't been checked against measurements. Where 17 of our saddles' energies from the gas were set against experiments, mostly for small molecules on silicon and metals, r²SCAN+rVV10 was off by 0.38 eV on average (70% of their mean size), and too low in 16. On the same structures the error was 0.30 eV (55%) in rev-vdW-DF2, 0.28 eV (51%) in RPBE. These checks, and any counts of repeated searches, are from calculations in our DFT code, another code. On our DFT code's structures for 81 cases, VASP's barriers and energies differed from that code's by a mean 0.016 eV in r²SCAN+rVV10 (1.4% of their mean size), by 0.009 eV or less in HSE06-D3(BJ) and RPBE (under 1%), and by 0.031 eV in rev-vdW-DF2 (3%). In the 38 quickest of 64 cases that were repeated whole, r²SCAN+rVV10's values differed by a median 0.013 eV (1%). But three of those searches ended with another path or site, and had values up to fourfold, or 1.5 eV, apart. RPBE has no dispersion term, so can put a state that dispersion binds, as it does a large adsorbed molecule, far too high. The methods' agreement is therefore also counted without it. A value “on a cluster” is a hybrid's on the slab, corrected to the named method on a cluster that is cut from it, and so isn't independent of that hybrid's."}], "members": [{"member": "(000-1), at two neighbouring top atoms (C–CH₃ and C–H)", "r²SCAN+rVV10": 4.05, "HSE06-D3(BJ)": 4.3, "rev-vdW-DF2": 3.98, "RPBE": 3.98}, {"member": "(0001), at two neighbouring top atoms (Si–CH₃ and Si–H)", "r²SCAN+rVV10": 3.83, "CCSD(T) on a cluster": 4.07, "HSE06-D3(BJ)": 3.87, "rev-vdW-DF2": 3.63, "RPBE": 3.65, "ωB97M-V on a cluster": 4.03}, {"member": "(11-20), at two bonded surface atoms (Si–CH₃ and C–H)", "note": "Its own record lists a doubt.", "r²SCAN+rVV10": 4.44, "HSE06-D3(BJ)": 4.67, "rev-vdW-DF2": 4.36, "RPBE": 4.4}], "agreement": {"margin": 0.03, "all methods but RPBE and CCSD(T) on a cluster and ωB97M-V on a cluster": {"on_each_member's_sign": {"agree": 3, "disagree": 0}, "on_each_pair's_order": {"agree": 3, "disagree": 0}}, "all methods": {"on_each_member's_sign": {"agree": 3, "disagree": 0}, "on_each_pair's_order": {"agree": 3, "disagree": 0}}, "HSE06-D3(BJ) against r²SCAN+rVV10": {"on_each_member's_sign": {"agree": 3, "disagree": 0}, "on_each_pair's_order": {"agree": 3, "disagree": 0}, "mean_difference": 0.173, "mean_absolute_difference_as_percent_of_the_mean_size": 4.2, "mean_absolute_difference_in_changes_between_members_as_percent_of_their_mean_size": 34.4}, "rev-vdW-DF2 against r²SCAN+rVV10": {"on_each_member's_sign": {"agree": 3, "disagree": 0}, "on_each_pair's_order": {"agree": 3, "disagree": 0}, "mean_difference": -0.117, "mean_absolute_difference_as_percent_of_the_mean_size": 2.8, "mean_absolute_difference_in_changes_between_members_as_percent_of_their_mean_size": 21.3}, "RPBE against r²SCAN+rVV10": {"on_each_member's_sign": {"agree": 3, "disagree": 0}, "on_each_pair's_order": {"agree": 3, "disagree": 0}, "mean_difference": -0.0967, "mean_absolute_difference_as_percent_of_the_mean_size": 2.4, "mean_absolute_difference_in_changes_between_members_as_percent_of_their_mean_size": 23.0}}}, {"quantity": "the reaction energy, in eV", "methods_and_checks": [{"for": ["(000-1), at two neighbouring top atoms (C–CH₃ and C–H)", "(11-20), at two bonded surface atoms (Si–CH₃ and C–H)"], "about": "Plane-wave PAW DFT on slabs in VASP 6.6.1, with no zero-point terms. A learned potential proposed the structures, r²SCAN+rVV10 converged them, and any other method is a single point on those. This sort of step hasn't been checked against measurements. Where 17 of our saddles' energies from the gas were set against experiments, mostly for small molecules on silicon and metals, r²SCAN+rVV10 was off by 0.38 eV on average (70% of their mean size), and too low in 16. On the same structures the error was 0.30 eV (55%) in rev-vdW-DF2, 0.28 eV (51%) in RPBE. These checks, and any counts of repeated searches, are from calculations in our DFT code, another code. On our DFT code's structures for 81 cases, VASP's barriers and energies differed from that code's by a mean 0.016 eV in r²SCAN+rVV10 (1.4% of their mean size), by 0.009 eV or less in HSE06-D3(BJ) and RPBE (under 1%), and by 0.031 eV in rev-vdW-DF2 (3%). In the 38 quickest of 64 cases that were repeated whole, r²SCAN+rVV10's values differed by a median 0.013 eV (1%). But three of those searches ended with another path or site, and had values up to fourfold, or 1.5 eV, apart. RPBE has no dispersion term, so can put a state that dispersion binds, as it does a large adsorbed molecule, far too high. The methods' agreement is therefore also counted without it."}, {"for": ["(0001), at two neighbouring top atoms (Si–CH₃ and Si–H)"], "about": "Plane-wave PAW DFT on slabs in VASP 6.6.1, with no zero-point terms. A learned potential proposed the structures, r²SCAN+rVV10 converged them, and any other method is a single point on those. This sort of step hasn't been checked against measurements. Where 17 of our saddles' energies from the gas were set against experiments, mostly for small molecules on silicon and metals, r²SCAN+rVV10 was off by 0.38 eV on average (70% of their mean size), and too low in 16. On the same structures the error was 0.30 eV (55%) in rev-vdW-DF2, 0.28 eV (51%) in RPBE. These checks, and any counts of repeated searches, are from calculations in our DFT code, another code. On our DFT code's structures for 81 cases, VASP's barriers and energies differed from that code's by a mean 0.016 eV in r²SCAN+rVV10 (1.4% of their mean size), by 0.009 eV or less in HSE06-D3(BJ) and RPBE (under 1%), and by 0.031 eV in rev-vdW-DF2 (3%). In the 38 quickest of 64 cases that were repeated whole, r²SCAN+rVV10's values differed by a median 0.013 eV (1%). But three of those searches ended with another path or site, and had values up to fourfold, or 1.5 eV, apart. RPBE has no dispersion term, so can put a state that dispersion binds, as it does a large adsorbed molecule, far too high. The methods' agreement is therefore also counted without it. A value “on a cluster” is a hybrid's on the slab, corrected to the named method on a cluster that is cut from it, and so isn't independent of that hybrid's."}], "members": [{"member": "(000-1), at two neighbouring top atoms (C–CH₃ and C–H)", "r²SCAN+rVV10": 3.95, "HSE06-D3(BJ)": 4.21, "rev-vdW-DF2": 3.98, "RPBE": 3.74}, {"member": "(0001), at two neighbouring top atoms (Si–CH₃ and Si–H)", "r²SCAN+rVV10": 2.71, "CCSD(T) on a cluster": 2.75, "HSE06-D3(BJ)": 2.77, "rev-vdW-DF2": 2.46, "RPBE": 2.26, "ωB97M-V on a cluster": 2.77}, {"member": "(11-20), at two bonded surface atoms (Si–CH₃ and C–H)", "note": "Its own record lists a doubt.", "r²SCAN+rVV10": 3.36, "HSE06-D3(BJ)": 3.4, "rev-vdW-DF2": 3.13, "RPBE": 2.99}], "agreement": {"margin": 0.03, "all methods but RPBE and CCSD(T) on a cluster and ωB97M-V on a cluster": {"on_each_member's_sign": {"agree": 3, "disagree": 0}, "on_each_pair's_order": {"agree": 3, "disagree": 0}}, "all methods": {"on_each_member's_sign": {"agree": 3, "disagree": 0}, "on_each_pair's_order": {"agree": 3, "disagree": 0}}, "HSE06-D3(BJ) against r²SCAN+rVV10": {"on_each_member's_sign": {"agree": 3, "disagree": 0}, "on_each_pair's_order": {"agree": 3, "disagree": 0}, "mean_difference": 0.12, "mean_absolute_difference_as_percent_of_the_mean_size": 3.6, "mean_absolute_difference_in_changes_between_members_as_percent_of_their_mean_size": 17.7}, "rev-vdW-DF2 against r²SCAN+rVV10": {"on_each_member's_sign": {"agree": 3, "disagree": 0}, "on_each_pair's_order": {"agree": 3, "disagree": 0}, "mean_difference": -0.15, "mean_absolute_difference_as_percent_of_the_mean_size": 5.1, "mean_absolute_difference_in_changes_between_members_as_percent_of_their_mean_size": 22.6}, "RPBE against r²SCAN+rVV10": {"on_each_member's_sign": {"agree": 3, "disagree": 0}, "on_each_pair's_order": {"agree": 3, "disagree": 0}, "mean_difference": -0.343, "mean_absolute_difference_as_percent_of_the_mean_size": 10.3, "mean_absolute_difference_in_changes_between_members_as_percent_of_their_mean_size": 19.4}}}]}